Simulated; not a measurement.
{"formula": "InGa7O12", "space_group": "P-1", "property": "relaxed structure and formation energy", "method": {"name": "r²SCAN", "program": "dft", "known_error": "On oxides and halides in our tests, it missed measured formation enthalpies by 0.07 eV per atom and volumes by 1% on average. Its competing phases and elements may have used one too. Put on one zero, their energies agreed within 0.13 meV per atom in nine of ten, but about one magnetic run in fifty ended in another state."}, "notes": ["A learned potential took the relaxation's first steps, and DFT finished it. No distortion of lower symmetry was looked for, except any that an order of spins or orbitals brings, so the crystal may be unstable against one.", "The hull is built from a list of measured and predicted phases of these elements, in the same method. Most of those were relaxed by a learned potential and then loosely by DFT, which in a few left the potential's cell as it was.", "A label such as Ga1 counts that element's sites, in the structure's order.", "The formation energy is relative to tetragonal In, α-Ga and O₂ molecules.", "Our list of phases has no other structure of this formula, so none was compared.", "The gap in r²SCAN is typically 20 to 30% too narrow, by our tests."], "caution": "Some of these results are doubtful; see the notes after them.", "values": {"formation_energy_eV_per_atom": -2.051, "energy_above_hull_meV_per_atom": 7, "cohesive_energy_eV_per_atom": 4.87, "band_gap_eV": 2.79, "density_g_per_cm3": 6.04, "volume_Å3_per_atom": 10.93, "magnetic_order": "none", "dimensions_of_bonding": 3, "is_polar": false, "nearest_neighbours_Å": {"Ga–O": 1.83, "In–O": 2.1}, "neighbours": {"In": "6 O at 2.10 to 2.21 Å [InO₆ octahedron, angles 78 to 105°]", "Ga1, Ga2, Ga5 and Ga6": "4 O at 1.83 to 1.87 Å [GaO₄ tetrahedron, angles 103 to 121°]", "Ga3, Ga4 and Ga7": "6 O at 1.93 to 2.09 Å [GaO₆ octahedron, angles 77 to 104°]", "O1, O6 and O8": "3 Ga at 1.86 to 2.08 Å and 1 In at 2.19 to 2.21 Å", "O2, O4 and O5": "2 Ga at 1.83 to 1.94 Å and 1 In at 2.10 to 2.11 Å", "O3, O7, O9 and O10": "3 Ga at 1.83 to 1.96 Å", "O11": "3 Ga (1 at 1.84 and 2 at 1.95 Å)", "O12": "4 Ga at 1.87 to 2.09 Å"}, "shortest_distances_of_other_pairs_Å": {"Ga–Ga": 3.02, "In–Ga": 3.11}, "lowest_mixture_of_other_formulas": [{"formula": "Ga2O3", "space_group": "C2/m", "share_of_atoms": 0.75, "formation_energy_eV_per_atom": -2.087, "structure_is_from": "the Materials Project"}, {"formula": "InGaO3", "space_group": "P6_3/mmc", "share_of_atoms": 0.25, "formation_energy_eV_per_atom": -1.971, "structure_is_from": "the Materials Project"}], "energy_above_that_mixture_meV_per_atom": 7}, "structure": {"cell": {"a": 7.648, "b": 7.747, "c": 8.508, "alpha": 72.23, "beta": 75.52, "gamma": 67.08}, "sites": [["In", "2i", 0.0227, 0.2895, 0.2882], ["Ga", "2i", 0.0923, 0.0959, 0.7071], ["Ga", "2i", 0.1645, 0.6662, 0.0469], ["Ga", "2i", 0.2274, 0.4593, 0.4589], ["Ga", "2i", 0.2801, 0.0402, 0.0355], ["Ga", "2i", 0.3498, 0.8414, 0.4509], ["Ga", "2i", 0.4175, 0.4071, 0.7948], ["Ga", "2i", 0.4774, 0.2107, 0.2099], ["O", "2i", 0.0352, 0.3173, 0.536], ["O", "2i", 0.0561, 0.2724, 0.0384], ["O", "2i", 0.1259, 0.8711, 0.1334], ["O", "2i", 0.1369, 0.8988, 0.6093], ["O", "2i", 0.2163, 0.4606, 0.6877], ["O", "2i", 0.2259, 0.4456, 0.2201], ["O", "2i", 0.3023, 0.0197, 0.8104], ["O", "2i", 0.3021, 0.0537, 0.2687], ["O", "2i", 0.3708, 0.6182, 0.8786], ["O", "2i", 0.3724, 0.6361, 0.3702], ["O", "2i", 0.4452, 0.2248, 0.4411], ["O", "2i", 0.4649, 0.1912, 0.973]], "relaxed_in": "r²SCAN", "before_relaxation": {"source": "an ordered model of a disordered alloy, made by putting other elements into a structure from the Materials Project or the Crystallography Open Database and relaxing it with the learned potential PET-OMat", "space_group": "P-1", "cell": {"a": 7.771, "b": 7.878, "c": 8.625, "alpha": 72.22, "beta": 75.61, "gamma": 66.88}, "sites": [["In", "2i", 0.0233, 0.2873, 0.2899], ["Ga", "2i", 0.0919, 0.0954, 0.7078], ["Ga", "2i", 0.1643, 0.6656, 0.0464], ["Ga", "2i", 0.2278, 0.4598, 0.4589], ["Ga", "2i", 0.2794, 0.0393, 0.0361], ["Ga", "2i", 0.3494, 0.8405, 0.4518], ["Ga", "2i", 0.4167, 0.4076, 0.7943], ["Ga", "2i", 0.4776, 0.2115, 0.2095], ["O", "2i", 0.0356, 0.317, 0.5363], ["O", "2i", 0.0554, 0.2716, 0.0403], ["O", "2i", 0.126, 0.8695, 0.1337], ["O", "2i", 0.137, 0.8993, 0.6093], ["O", "2i", 0.2147, 0.4619, 0.6882], ["O", "2i", 0.2245, 0.4451, 0.2203], ["O", "2i", 0.3021, 0.0191, 0.8109], ["O", "2i", 0.3027, 0.0532, 0.2694], ["O", "2i", 0.371, 0.617, 0.8792], ["O", "2i", 0.3732, 0.6361, 0.3701], ["O", "2i", 0.4452, 0.2251, 0.4412], ["O", "2i", 0.4635, 0.1913, 0.9731]]}}, "notes_on_the_results": {"notes": ["Through its 6 O, In shares edges with 4 Ga, and corners with 7 Ga. Through its 4 to 6 O, each Ga shares edges with 0 to 2 In and 0 to 3 Ga, and corners with 0 to 2 In and 7 to 8 Ga (Ga–O–Ga 110 to 129°).", "No moments survive from a start with parallel spins.", "Whether the band gap is direct is left open, since the calculated cell is nearly 4 copies of a smaller one, whose bands it folds together."]}, "run_times": {"relaxation_and_ground_state": ["The learned potential PET-MAD, first guess at the structure, which DFT may not use (40 atoms): 18 s on 4 vCPUs (Intel Xeon).", "r²SCAN single point, 2 runs (40 atoms): 12 s (3×3×3 k-mesh, spin-polarised) and 21 s (100 k-points) on 16 vCPUs (AMD EPYC).", "r²SCAN relaxation (40 atoms, 3×3×3 k-mesh, 5 steps): 16 s on 16 vCPUs (AMD EPYC).", "r²SCAN single point with band energies, 3 runs (40 atoms, 3×3×3 k-mesh): from 13 s (bands at 15 k-points) to 24 s (bands at 105 k-points) on 16 vCPUs (AMD EPYC), summing to 56 s.", "Together these used 29 vCPU-minutes."]}}